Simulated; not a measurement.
{"molecule": "Hf(SMe)4", "what": "The cross section and rate for the ionisation of tetrakis(methanethiolato)hafnium by electrons, with its polarisability, in the gas", "formula": "C4H12HfS4", "ligands": {"SMe": "methanethiolato"}, "about": "Each species is calculated as one molecule in vacuum, in its lowest form found. Molecules are chosen to fill series, and some have never been made.", "series": ["The ions of M(SMe)4, in the gas", "The ions of HfX4, in the gas", "The ions of HfCl₄₋ₙ(SMe)ₙ, in the gas", "The ions of Hf(NMe2)₄₋ₙ(SMe)ₙ, in the gas", "The ions of Hf(OMe)₄₋ₙ(SMe)ₙ, in the gas"], "method": {"structure": "The lowest form found of the neutral, a singlet, from starts that the learned potential OrbMol-v2 proposed. It was relaxed in ωB97X-D3(BJ), in PySCF.", "cross_section": "The binary-encounter-Bethe (BEB) model of Kim and Rudd (Phys. Rev. A 50, 3954), a formula with no fitted constant, on the binding and kinetic energies of Hartree–Fock orbitals from PySCF 2.15.1. Those are in def2-TZVP. The level with the largest share (96%) of the orbital that ωB97X-D3(BJ)'s ion lacks is moved to ωB97M-V's vertical ionisation energy, as is any that lies above that, and the others keep Hartree–Fock's energies, which are often too deep. The rates depend strongly on those levels, so they're rougher than the peak. It's the total over all the ions that a collision gives, but leaves out excitation followed by autoionisation. Orbitals of like energies are listed together. Atoms beyond Ne have that basis uncontracted, and SBKJC core potentials, after Huo and Kim (Chem. Phys. Lett. 319, 576). Ionisation from those cores is left out.", "on_G₀W₀'s_levels": "The same sum, on ωB97X-D3(BJ)'s orbitals in that basis, with their binding energies from PySCF's G₀W₀ (density-fitted, by analytic continuation), and with no level moved. Each estimates a band of the photoelectron spectrum, without spin–orbit coupling, though beyond about 20 eV a real band often breaks up into satellites. Levels that DFT puts deeper than 40 eV only keep DFT's energies, and are marked so. A level's make-up is Löwdin's, in the free atoms' orbitals.", "dipole_and_polarisability": "ωB97M-V without its VV10 term, in PySCF, with all electrons in x2c-TZVPPall and diffuse functions. The polarisability is the electronic part alone, from the dipole in small static fields."}, "checks_against_measurements": ["On 1 measured peak cross section of a transition metal's compound, BEB on Hartree–Fock's levels is off by 0.30 Å² (2.0%), but that is too few to judge. BEB on G₀W₀'s levels is off by 9.7%.", "The rates, and the cross sections away from the peak, aren't checked.", "On 23 measured first photoelectron bands of transition metals' compounds (mostly closed shells), G₀W₀ is off by a mean of 0.25 eV (2.6%) and at most 0.7 eV, which passes the limit of 5% that was set beforehand. Their deeper levels aren't checked.", "On 16 measured polarisabilities (of hydrides, halides, three metallocenes and OsO4), ωB97M-V is off by a mean of 0.31 Å³ (3.6%), which passes the limit of 6% that was set beforehand, as do its trends. It had no case like this one, so this counts as unchecked."], "vertical_ionisation_energy_eV": {"ωB97M-V": 8.86, "PBE0-D3(BJ)": 8.4, "r²SCAN-D4": 8.12, "B2GP-PLYP-D3(BJ)": 8.67}, "Hartree–Fock_orbitals_[binding_eV,kinetic_eV,electrons]": [[9.6, 20.1, 4, "moved to the ionisation energy"], [10.1, 20.8, 4], [11.0, 23.0, 4], [11.3, 22.2, 4], [13.5, 24.8, 8], [16.3, 25.1, 14], [16.9, 22.9, 2], [23.0, 22.4, 8], [28.1, 24.9, 8], [45.8, 43.1, 6], [82.5, 33.1, 2], [306.8, 436.0, 8]], "BEB_cross_section_Å²": {"10 eV": 0.527, "12 eV": 2.51, "15 eV": 6.47, "20 eV": 13.3, "30 eV": 22.5, "50 eV": 29.3, "70 eV": 30.1, "100 eV": 28.6, "200 eV": 21.8, "500 eV": 12.4, "1000 eV": 7.46}, "its_peak": {"eV": 66, "Å²": 30.1}, "BEB_rate_coefficient_for_Maxwellian_electrons_m³_per_s": {"kT = 2 eV": {"value": 1.2e-15, "with_the_methods'_highest_and_lowest_ionisation_energies": [1.2e-15, 1.7e-15]}, "kT = 3 eV": {"value": 8.7e-15, "with_the_methods'_highest_and_lowest_ionisation_energies": [8.7e-15, 1e-14]}, "kT = 5 eV": {"value": 5e-14, "with_the_methods'_highest_and_lowest_ionisation_energies": [5e-14, 5.6e-14]}, "kT = 10 eV": {"value": 2.3e-13, "with_the_methods'_highest_and_lowest_ionisation_energies": [2.3e-13, 2.5e-13]}}, "on_G₀W₀'s_levels": {"G₀W₀_levels_[binding_eV,kinetic_eV,electrons,make-up]": [[9.0, 20.6, 4, "89% S 3p"], [9.4, 21.7, 4, "76% S 3p"], [10.1, 23.5, 4, "76% S 3p"], [10.4, 22.7, 4, "69% S 3p"], [12.7, 25.2, 8, "46% S 3p, 33% C 2p"], [15.1, 25.3, 14, "57% C 2p, 32% H 1s"], [15.5, 22.9, 2, "50% C 2p, 27% H 1s"], [19.9, 23.5, 8, "42% S 3s"], [24.1, 24.8, 8, "36% C 2s, 30% S 3s"], [41.5, 43.0, 6, "98% Hf 5p", "DFT's"], [73.8, 33.6, 2, "97% Hf 5s", "DFT's"], [280.7, 435.6, 8, "99% C 1s", "DFT's"]], "BEB_cross_section_Å²": {"10 eV": 0.645, "12 eV": 3.34, "15 eV": 7.94, "20 eV": 16.0, "30 eV": 26.4, "50 eV": 33.4, "70 eV": 34.0, "100 eV": 32.0, "200 eV": 24.2, "500 eV": 13.7, "1000 eV": 8.17}, "its_peak": {"eV": 64, "Å²": 34.1}, "BEB_rate_coefficient_for_Maxwellian_electrons_m³_per_s": {"kT = 2 eV": 1.6e-15, "kT = 3 eV": 1.1e-14, "kT = 5 eV": 6.1e-14, "kT = 10 eV": 2.8e-13}, "agreement": "Its first level, at 9.01 eV, is 1% above ωB97M-V's vertical ionisation energy without its spin–orbit shift. Its peak is 13% above that on Hartree–Fock's levels, and its rate at kT = 3 eV is 24% above theirs."}, "in_ωB97M-V": {"dipole_moment_D": 0.02, "mean_polarisability_Å³": 26.3}, "atoms_in_ωB97X-D3(BJ)_Å": "Hf 0.000 0.000 0.000; C 2.599 0.609 -1.336; S 0.967 0.493 -2.147; H 3.303 -0.054 -1.856; H 2.588 0.300 -0.275; H 2.960 1.645 -1.376; C -0.110 -1.894 2.312; S 0.964 -2.037 0.842; H -0.849 -2.706 2.311; H 0.512 -1.953 3.214; H -0.664 -0.939 2.363; C -2.086 -1.635 -1.380; S -2.381 -0.231 -0.251; H -2.437 -2.565 -0.915; H -2.626 -1.457 -2.319; H -1.021 -1.775 -1.641; C -0.394 2.933 0.428; S 0.452 1.775 1.559; H -0.891 2.434 -0.423; H -1.173 3.469 0.986; H 0.332 3.646 0.017", "run_times": ["ωB97X-D3(BJ) relaxations of a neutral species, with its vibrations, and its single points in four functionals and with spin–orbit coupling, and its ions at that structure, its Hartree–Fock orbitals and its dipole in small fields, in PySCF (21 atoms): 1,434 s on 16 vCPUs (AMD EPYC).", "ωB97X-D3(BJ) single points of a neutral and its cation, with the neutral's Hartree–Fock orbitals and G0W0 levels, in PySCF (21 atoms): 240 s on 16 vCPUs (Intel Xeon)."]}